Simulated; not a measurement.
{"formula": "ScCoGe3", "space_group": "Cmmm", "property": "orbital make-up of the electronic states", "method": {"name": "r²SCAN, with Löwdin's projections of the states", "program": "our DFT code", "known_error": "In our tests on 61 crystals, our DFT code and VASP agreed within 0.05 eV on a centre and 1 point on a share nine times in ten, but another choice of orbitals often changes a share by 10 to 60% of itself, and typically moves a centre by 0.1 eV, or by 0.3 for an early metal's d and 0.7 for a metal's p."}, "notes": ["Our DFT code projects the states on free atoms' orbitals, made orthogonal by Löwdin's method, and our own script averages over energy, so counts and shares are approximate.", "A shell's centre is the mean energy of the middle 80% of its filled states, over all its element's atoms, and its marks are the means around their 10% and 90% points. Its count includes its share of the bonds, so a formally empty shell has one too.", "Energies are from the Fermi level, and states are counted down to −12 eV, or −17 for Sc 3d, Ge 4s and Ge 4p. A shell may have gaps between its marks, so its centre is a mean and needn't be a level. Weight in a distant band can pull a mark far out, and the centre too.", "Densities of states are of both spins, and are converged to about 5%, except beside narrow peaks and in dips. Those at the Fermi level are averaged over about 0.1 eV, so beside a steep edge they take in its tail.", "The rest of the states lies in shells that aren't named, such as most elements' outer s, or in no orbital, as between the atoms. Most metals' empty p shells aren't projected on, so their neighbours' counts and shares take in part of that weight.", "The d shell of Sc is wide enough to take in part of the neighbours' states, so its weight in the filled states and at the Fermi level can be too high.", "The remaining notes are on the crystal's structure and ground state.", "r²SCAN puts the magnetic metals Cr, Fe and Co too low in energy beside many of their compounds, so one that has been made can seem unstable, most of all where that element is among its competing phases."], "structure": {"cell": {"a": 3.98, "b": 21.318, "c": 3.948}, "sites": [["Sc", "4i", 0, 0.168, 0], ["Co", "4j", 0, 0.3885, 0.5], ["Ge", "4i", 0, 0.4421, 0], ["Ge", "4j", 0, 0.0585, 0.5], ["Ge", "4j", 0, 0.2848, 0.5]], "relaxed_in": "r²SCAN", "starting_structure": "a calculated one from the Alexandria database"}, "values": {"filled_shells": {"Sc 3d": {"electrons_per_atom": 1.8, "centre_eV": -2.04, "lower_mark_eV": -6.8, "upper_mark_eV": -0.3}, "Co 3d": {"electrons_per_atom": 8.1, "centre_eV": -1.86, "lower_mark_eV": -3.7, "upper_mark_eV": -0.6}, "Ge 4s": {"electrons_per_atom": 1.4, "centre_eV": -9.05, "lower_mark_eV": -11.8, "upper_mark_eV": -4.3}, "Ge 4p": {"electrons_per_atom": 2.9, "centre_eV": -3.75, "lower_mark_eV": -8.6, "upper_mark_eV": -1.1}}, "states_at_the_fermi_level_per_eV_per_atom": 0.5, "mean_states_per_eV_per_atom_in_ranges_from_the_fermi_level": {"−1.5 to 0 eV": 0.74, "−0.3 to 0 eV": 0.57, "0 to 0.3 eV": 0.41, "0 to 1.5 eV": 0.29}, "shares_at_the_fermi_level_percent": {"Co 3d": 36, "Sc 3d": 29, "Ge 4p": 27, "Ge 4s": 3, "the rest": 4}, "states_at_the_fermi_level_per_eV_per_atom_of_its_element": {"Sc 3d": 0.74, "Co 3d": 0.91, "Ge 4s": 0.027, "Ge 4p": 0.23}}, "ground_state": {"method": "r²SCAN", "program": "our DFT code", "energy_above_hull_meV_per_atom": 39, "magnetic_order": "none"}, "notes_on_the_results": {"notes": ["Within 1.5 eV of the Fermi level the density of states, per eV and atom and averaged over about 0.1 eV, is highest (0.98) at the lower end of that range. Within 1.5 eV of the Fermi level it is lowest (0.17) at +1.10 eV."]}, "run_times": {"this_property": ["Our DFT code, r²SCAN single point with density of states (10 atoms, 9×9×9 k-mesh, 17×17×17 k-mesh for the density of states): 45 s on 16 vCPUs (AMD EPYC)."]}}